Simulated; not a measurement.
{"fragment": "CH3CH2C", "formula": "C3H5", "face": "tetragonal MoSi₂(112)", "about": "Part of a network of reactions for the thermal atomic layer deposition of MoSi2 on itself. The slab was cut from the crystal at rev-vdW-DF2's lattice (a = 3.215, c = 7.867 Å), and is 8.3 Å thick, with its lowest 57% of atoms held and Si outermost. In rev-vdW-DF2 it had the lowest surface energy of 19 endings of 9 low-index faces that aren't polar, each in its smallest cell, at chemical potentials midway between those of the film's equilibria with its two neighbouring solids. In rev-vdW-DF2's tests of this slab with Cl, CO and an adatom, a finer k-mesh than the energies' moved an energy of adsorption by up to 0.02 eV (1.8%), a wider cell (where the site was the same) by 0.03 eV (2.3%), and more held layers by 0.09 eV (7.4%), where the percentages are of those energies' mean size. Its outer atoms shift off their symmetric places, in patterns that lie within 0.02 eV a cell of one another. The film is taken to be this form of the crystal, though it may grow in another, or be amorphous.", "method": "Plane-wave PAW DFT. rev-vdW-DF2 made the structures and vibrations, from starts that learned potentials proposed, and r²SCAN+rVV10, optB88-vdW and RPBE are single points on those structures. optB88-vdW is close kin to rev-vdW-DF2, so their agreement shows little, and RPBE has no dispersion, so it binds large fragments too weakly. A star marks what is adsorbed. Each fragment is alone in its cell on a clean face, where a film that grows is crowded and rough. Energies are electronic, with no zero-point energy unless they say so. The slab is Mo24Si60, with its lowest 48 atoms held, in a cell of 1.24 nm² by 25 Å, with a dipole correction. Its k-mesh is 2×2 shifted for structures and 3×3 for energies, which are extrapolated from a Gaussian smearing of 0.2 eV. Each energy had a search for lower electronic states. rev-vdW-DF2's also tested for a magnet, and the other methods have spin only where it found one. Free molecules and solids were relaxed in rev-vdW-DF2 too, in cells and meshes of their own, and each method has one cutoff for them and the slab. Atoms count as bonded within 1.22 times the sum of their covalent radii plus 0.1 Å, and hollows of different stacking aren't told apart. Wavenumbers are with the slab held still, so by the reduced mass the stretch of a bond to one of its atoms is too low, by up to about half where that atom is much the lighter.", "search": "The learned potential PET-MAD relaxed 112 starts, which were made by docking it at random sites. It then tried 64 changes to the lowest. Another learned potential relaxed 144 more starts. DFT relaxed 5 of the proposed structures.", "known_errors": ["Against 9 binding energies of H, O and small molecules on Ru, Rh and Ir, derived from measurements, the mean absolute error was 0.33 eV (29% of the mean size) in rev-vdW-DF2, 0.49 (43%) in r²SCAN+rVV10, 0.33 (29%) in optB88-vdW and 0.29 (25%) in RPBE. In rev-vdW-DF2, all of them were too strong. RPBE's error is mostly that of NH₃ and two alkanes, which it binds too weakly or not at all. In rev-vdW-DF2, 7 differences between them of over 0.2 eV (0.61 on average) were 25% off, and 100% had the right sign. So rev-vdW-DF2 missed our pass mark (0.2 eV and 25%, with differences under 50% off and 85% right in sign). Trends between faces are barely tested. No measured case had a halogen, a precursor or a large ligand, or was on Mo or a compound.", "A random 75 early fragments were searched again, about three times as hard and from another seed. In rev-vdW-DF2 that found a state over 0.1 eV lower (3% of a mean formation energy) in 6 of them, by at most 0.8 eV. The larger ones among them had had about 50 to 65 starts on PET-MAD, where later ones have 112."], "first_starts_that_became_something_else_on_PET-MAD": {"CH3CHCH*": 1}, "formation_energy_eV": {"reaction": "3 CH4(g) → CH3CH2C* + 3.5 H2(g)", "rev-vdW-DF2": 1.9, "r²SCAN+rVV10": 2.15, "optB88-vdW": 1.86, "RPBE": 2.83, "range": "0.97 eV, 44% of their mean size (0.29 eV without RPBE)", "signs": "agree"}, "in_rev-vdW-DF2": {"bonded": "C to 1 Mo and 2 Si", "bonds_to_the_slab_Å": {"C1–Si(s)": [1.83, 1.86], "C1–Mo(s)": [2.32]}, "own_bonds_Å": {"C1–C2": 1.52, "C2–H3": 1.1, "C2–H4": 1.11, "C2–C5": 1.53, "C5–H6": 1.1, "C5–H7": 1.1, "C5–H8": 1.1}, "bader_charge_e": -1.59, "bader_charges_e": {"C1": -1.66, "C2": 0.08, "H3": -0.01, "H4": -0.01, "C5": 0.03, "H6": -0.01, "H7": -0.01, "H8": -0.01}, "work_function_eV": {"clean": 4.58, "with_it": 4.36}, "d_band_centre_of_the_bonded_atoms_when_clean_eV": -0.28, "largest_move_of_a_slab_atom_Å": 0.53, "wavenumbers_cm-1": "63 80 153 207 263 385 503 646 790 907 1031 1067 1085 1237 1273 1356 1424 1437 1444 2898 2928 2931 2994 3005", "poses_and_their_eV_above_it_on_the_structures_mesh": [["C to 1 Mo and 2 Si", 0.0], ["C to 1 Mo and 2 Si", 0.02]], "structure_Å": "C1 0.00 0.00 0.65; C2 -0.45 -0.28 2.08; H3 0.06 -1.19 2.45; H4 -1.53 -0.51 2.09; C5 -0.16 0.89 3.02; H6 -0.49 0.66 4.05; H7 0.92 1.11 3.05; H8 -0.67 1.80 2.69; Mo(s) -0.06 -1.48 -1.14; Si(s) -1.03 1.01 -0.47; Si(s) 1.77 0.06 0.10"}, "run_times": ["a search for a fragment's poses with the learned potential PET-MAD (92 atoms): 544 s on 16 vCPUs (AMD EPYC).", "relaxations with a learned potential, and not DFT (92 atoms): 33 s on one shared H100.", "rev-vdW-DF2 relaxation of a slab, 6 runs (84 to 92 atoms): 23 to 168 s each on 16 vCPUs (AMD EPYC).", "rev-vdW-DF2 single point on a slab, with a search for lower electronic states, 3 runs (84 to 92 atoms): 16 to 309 s each on 16 vCPUs (AMD EPYC).", "r²SCAN+rVV10 single point on a slab, with a search for lower electronic states, 2 runs (84 to 92 atoms): 92 to 164 s each on 16 vCPUs (AMD EPYC).", "optB88-vdW single point on a slab, with a search for lower electronic states, 2 runs (84 to 92 atoms): 29 to 56 s each on 16 vCPUs (AMD EPYC).", "RPBE single point on a slab, with a search for lower electronic states, 2 runs (84 to 92 atoms): 41 to 54 s each on 16 vCPUs (AMD EPYC).", "rev-vdW-DF2 force constants of an adsorbate by finite differences in the DFT code, 2 runs (92 atoms): 530 to 541 s each on 16 vCPUs (AMD EPYC)."]}